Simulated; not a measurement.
{"formula": "Ho2Fe3Si5", "space_group": "P4/mnc", "property": "Bader charges", "method": {"name": "r²SCAN, with Bader's analysis of the density", "program": "our DFT code", "known_error": "In our tests on ten compounds of lanthanides with 4f in the core, our DFT code's charge on the lanthanide was 0.03 to 0.08 e higher than VASP's, and no other element's differed by more."}, "notes": ["Sites are numbered by element in the order of the structure's list, and are given only where an element's atoms differ by 0.05 e or more.", "A Bader charge is not an oxidation state: in a salt it's usually smaller, and in an alloy it also counts how the atoms share the space.", "Our own script averages the atoms' charges, and gives any maximum of the density on a bond between two like atoms of a non-metal or metalloid to those atoms.", "Electrons between the atoms, as in an electride, count as an atom's unless the density has a maximum there.", "The remaining notes are on the crystal's structure and ground state.", "Ho is calculated as trivalent, with its 4f electrons held in the core, so their moment and levels are left out. Its PAW file is pslibrary's, regenerated with an added f projector that was set by agreement with VASP.", "r²SCAN can give a metal moments that are too large, or that the real one lacks, and can choose the wrong order."], "caution": "The crystal's structure or ground state is in some doubt; see the notes after the results.", "values": {"mean_charges_e": {"Ho": 1.52, "Fe": -0.41, "Si": -0.36}, "charges_of_unlike_sites_e": {"Si1": -0.51, "Si2": -0.41, "Si3": -0.24}, "mean_basin_volumes_Å3": {"Ho": 14.7, "Fe": 12.7, "Si": 15.3}}, "structure": {"cell": {"a": 10.29, "c": 5.451}, "sites": [["Ho", "8h", 0.0689, 0.2372, 0], ["Fe", "4d", 0, 0.5, 0.25], ["Fe", "8h", 0.3544, 0.6237, 0], ["Si", "4e", 0, 0, 0.2703], ["Si", "8g", 0.1774, 0.6774, 0.25], ["Si", "8h", 0.1788, 0.4793, 0]], "relaxed_in": "r²SCAN", "starting_structure": "a calculated one from the Materials Project"}, "ground_state": {"method": "r²SCAN", "program": "our DFT code", "energy_above_hull_meV_per_atom": 0, "magnetic_order_without_4f_moments": "antiferromagnetic", "kind_of_order_is_decided_in_this_method": false}, "notes_on_the_results": {"notes": ["The remaining notes are on the crystal's structure and ground state.", "The magnetic order is undecided, since the lowest states are too close to rank with confidence."]}, "run_times": {"this_property": ["Our DFT code, r²SCAN single point with Bader charges (40 atoms, 160 k-points, spin-polarised): 4.9 min on 16 vCPUs (AMD EPYC)."]}}